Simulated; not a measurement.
{"formula": "FeMo3S4", "space_group": "P-1", "property": "magnetic ordering temperature, exchange couplings and magnons", "method": {"name": "r²SCAN fit to collinear orders' energies, with a classical Monte Carlo", "program": "The DFT code and UppASD 6.0.2", "known_error": "On insulators in our tests, it came within a quarter of the measured ordering temperature for 8 of 17, and was mostly too high."}, "notes": ["The couplings are from the energies of collinear orders, with the relaxed crystal held. 16 runs were made, in cells of up to 32 atoms. The k-meshes have 36 to 90 points.", "The Curie–Weiss temperature is much rougher than an ordering temperature, and can have the wrong sign where couplings compete.", "A coupling's neighbours are the number of such pairs that an atom of its first site has, on average.", "With the same couplings, quantum spins S would have mean-field and Curie–Weiss temperatures (S + 1)/S times as large as these classical ones.", "For Cr, Mn, Fe and Ni, r²SCAN's couplings are about 1.2 to 2.2 times too strong (judging by Alaei et al., arXiv:2504.15764). Classical spins order too low, which partly hides that in the temperature.", "The remaining notes are on the crystal's structure and ground state.", "r²SCAN's large moments can open a gap in a chalcogenide or pnictide of Fe, Co or Ni that is really a metal, as FeSe is, though a real gap may also be over twice as wide.", "r²SCAN can choose the wrong magnetic order, or give one to a crystal that really has none.", "r²SCAN puts the magnetic metals Cr, Fe and Co too low in energy beside many of their compounds, so this crystal's energy above the hull may be too high."], "caution": "Some of these results are doubtful; see the notes after them.", "values": {"neel_temperature_K": null, "mean_field_temperature_K": null, "curie_weiss_temperature_K": 933, "model_keeps_the_order": true, "magnon_bandwidth_meV": null, "mean_spins_with_what_they_induce_μB": {"Fe": 4.0}, "chief_couplings": [{"pair": "Fe–Fe", "distance_Å": 2.42, "neighbours": 1, "spins": "parallel", "J_meV": 252.2}, {"pair": "Fe–Fe", "distance_Å": 4.55, "neighbours": 1, "spins": "opposed", "J_meV": -11.1}]}, "structure": {"cell": {"a": 6.486, "b": 6.517, "c": 6.527, "alpha": 98.12, "beta": 91.66, "gamma": 95.43}, "sites": [["Fe", "2i", -0.0119, 0.1486, 0.4102], ["Mo", "2i", 0.2256, 0.4107, 0.0476], ["Mo", "2i", 0.4163, 0.5376, 0.728], ["Mo", "2i", 0.4558, 0.7765, 0.0989], ["S", "2i", 0.1394, 0.7223, 0.8885], ["S", "2i", 0.2042, 0.187, 0.7122], ["S", "2i", 0.2658, 0.6397, 0.3819], ["S", "2i", 0.3608, 0.1401, 0.2262]], "relaxed_in": "r²SCAN", "starting_structure": "a measured one from the Crystallography Open Database"}, "ground_state": {"method": "r²SCAN", "program": "dft", "energy_above_hull_meV_per_atom": 23, "magnetic_order": "antiferromagnetic"}, "notes_on_the_results": {"notes": ["They are fitted to E = −Σ J e·e over pairs of unit vectors, so a positive J favours parallel spins. There are 7 couplings, out to 6.6 Å, which take in those of longer bonds. Of the couplings, 5 are too small to tell from none, and taken as none. The fit misses the energies by 7.7 meV per spin, where those energies span 270 meV per spin. So large a misfit could hide weak couplings that matter, so the results are rough.", "All of one atom's couplings add up to: Fe +263 meV. In such a sum each counts as positive where it favours this order. In the model, parallel spins lie 11 meV per spin above this order, with the structure held.", "In the model this order is stable against every small turn, so no spiral, canting or other order lies lower.", "In a classical Monte Carlo (UppASD) it is disordered even at a twenty-fifth of the 1020 K of mean field, so no ordering temperature or magnons are given. Its couplings of over a twentieth of the strongest join the spins only into small groups."]}, "run_times": {"this_property": ["r²SCAN single point, 16 runs (spin-polarised): from 30 s to 98 s (both of those: 16 atoms, 90 k-points) on 16 vCPUs, summing to 18 min.", "UppASD, classical Heisenberg Monte Carlo temperature scan with the model's ground state and spin waves (4 spins and 4 couplings per cell, supercells of some thousands of spins): 6 s on 16 vCPUs (AMD EPYC).", "Together these used 4.8 vCPU-hours."]}}